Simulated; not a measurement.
{"formula": "Ba2PdGe", "space_group": "Amm2", "property": "optical response and colour of a metal", "method": {"name": "r²SCAN", "program": "dft", "known_error": "In our tests on 21 metals, its reflectance near 633 nm missed the measured one by 4 percentage points in the median, but by 19 to 28 in copper, TiN and AuAl₂, and in an earlier test by 38 in VN."}, "notes": ["The spectrum is that of independent particles, without local fields or spin–orbit coupling. The free electrons' damping isn't calculated, but taken as 0.1 eV. The transitions between bands are smeared by 0.1 eV, and their lifetimes, which would smooth peaks and dips, are left out.", "A reflectance is a flat surface's at normal incidence, and the colour is that of its mirror reflection in daylight. They and ε are means over polarisations. The film is free-standing and has that mean ε, and the sunlight is AM1.5G. The sphere is far smaller than the wavelength, and a value for a range is a mean over photon energy. The dip is the lowest clear local minimum from 390 to 750 nm, and its place is only rough.", "The lowest plasmon is taken as the first energy at which ε₁ rises through zero with an ε₂ under 2, or under 5 if that zero is sharp. The strongest peak of energy loss can lie far higher. Over 8 eV ε₁ often grazes zero, so the plasmon can be many eV wide, and another zero could have counted. Its energy hasn't been tested against measurement."], "caution": "The crystal's structure or ground state is in some doubt; see the notes after the results.", "values": {"unscreened_plasma_energy_of_free_electrons_eV": 2.09, "least_unscreened_plasma_energy_over_polarisations_eV": 1.14, "polarisation_of_plasmon_and_onset": "along a", "lowest_plasmon_eV": 8.5, "interband_onset_eV": null, "reflectance_percent": {"450 nm": 42, "550 nm": 43, "633 nm": 40, "650 nm": 39}, "permittivity_at_633_nm": {"ε1": 6.7, "ε2": 11}, "dip_in_reflectance": {"wavelength_nm": 660, "reflectance_percent": 39}, "interband_ε2": {"0.5 eV": 18, "0.75 eV": 12, "1 eV": 17, "1.25 eV": 14, "1.5 eV": 14, "2 eV": 12, "3 eV": 11, "5 eV": 4.4}, "colour_CIELAB": {"L*": 71, "a*": -1, "b*": 0, "C*": 1}, "sunlight_absorbed_by_an_opaque_piece_percent": 56, "daylight_through_a_10_nm_film_percent": 34, "width_of_hyperbolic_range_eV": 0.0, "absorption_of_a_small_sphere_in_water_um2_per_um3": {"400 to 700 nm": 18, "700 to 1350 nm": 5.9}, "mean_interband_ε2_from_800_to_2500_nm": 14}, "structure": {"cell": {"a": 4.702, "b": 5.046, "c": 10.951}, "sites": [["Ba", "2a", 0, 0, 0], ["Ba", "2b", 0.5, 0, 0.2939], ["Pd", "2a", 0, 0, 0.6912], ["Ge", "2b", 0.5, 0, 0.604]], "relaxed_in": "r²SCAN", "starting_structure": "a calculated one from the Open Quantum Materials Database"}, "ground_state": {"method": "r²SCAN", "program": "dft", "energy_above_hull_meV_per_atom": 43, "magnetic_order": "none"}, "notes_on_the_results": {"notes": ["The free electrons' plasma energy is 2.09 eV (3.0 along a, 1.7 along b and 1.1 along c). The plasmon is given for light polarised along a, where the crystal conducts best. That polarisation's ε₁ first rises through zero at 0.73 eV, but with an ε₂ of 15 that is too damped to count as a plasmon. The lowest zero that is sharp, or has little loss, is the plasmon at 8.50 eV. By axis, the lowest plasmons are: none under 8 eV (a zero at 0.73 eV is too damped) along a, none under 8 eV (a zero at 0.39 eV is too damped) along b and 7.62 eV (a zero at 0.19 eV is too damped) along c.", "Up to 8 eV, the mean ε₂ of the transitions between bands has a local peak of 17 at 1.0 eV. For light polarised along a, the ε₂ of the transitions between bands is already over 1 at 0.3 eV, the lowest energy that is looked at, so no onset is given. A clear window, in which it stays under 1 just above the plasmon, is looked for only where the plasmon lies under 5 eV.", "At 633 nm, depending on the polarisation, it reflects 42% along a, 40% along b and 38% along c, a contrast of 3 points by the unrounded values.", "The absorption of a small sphere of it in water has no strong, clear peak between 0.5 and 5 eV, but rises to 112 μm² per μm³ by 5 eV. The sphere's plasmon needs ε₁ near −3.5 and a small ε₂.", "From 1.13 eV to 1.85 eV, ε₁ is negative for one polarisation and positive for another, and that is the widest of several such stretches. But to count as hyperbolic it has to be larger in size than ε₂ in both, and no such range is 0.05 eV wide. Within that stretch it comes nearest at 1.44 eV, where ε is −7.5 + 17i along a, 12 + 12i along b and 18 + 12i along c.", "The remaining notes are on the crystal's structure and ground state.", "Another structure of this formula, one from Alexandria in space group R3m, lies 13 meV per atom below the crystal."]}, "run_times": {"this_property": ["r²SCAN single point with independent-particle optics (4 atoms, 504 k-points, 252-point k-mesh for the optics, 78 bands, k·p interpolation between the k-points): 55 s on 4 vCPUs (Intel Xeon)."]}}